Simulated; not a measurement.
{"formula": "Ce", "space_group": "Cmcm", "property": "orbital make-up of the electronic states", "method": {"name": "r²SCAN, with Löwdin's projections of the states", "program": "our DFT code", "known_error": "In our tests on 61 crystals, our DFT code and VASP agreed within 0.05 eV on a centre and 1 point on a share nine times in ten, but another choice of orbitals often changes a share by 10 to 60% of itself, and typically moves a centre by 0.1 eV, or by 0.3 for an early metal's d and 0.7 for a metal's p."}, "notes": ["Our DFT code projects the states on free atoms' orbitals, made orthogonal by Löwdin's method, and our own script averages over energy, so counts and shares are approximate.", "A shell's centre is the mean energy of the middle 80% of its filled states, over all its element's atoms, and its marks are the means around their 10% and 90% points. Its count includes its share of the bonds, so a formally empty shell has one too.", "Energies are from the Fermi level, and states are counted down to −12 eV, or −17 for Ce 5d. A shell may have gaps between its marks, so its centre is a mean and needn't be a level. Weight in a distant band can pull a mark far out, and the centre too.", "Densities of states are of both spins, and are converged to about 5%, except beside narrow peaks and in dips. Those at the Fermi level are averaged over about 0.1 eV, so beside a steep edge they take in its tail.", "The rest of the states lies in shells that aren't named, such as most elements' outer s, or in no orbital, as between the atoms. Most metals' empty p shells aren't projected on, so their neighbours' counts and shares take in part of that weight.", "The d shell of Ce is wide enough to take in part of the neighbours' states, so its weight in the filled states and at the Fermi level can be too high.", "These states are calculated without spin–orbit coupling, which would split Ce 4f.", "The remaining notes are on the crystal's structure and ground state.", "r²SCAN leaves the 4f electron of trivalent Ce at the Fermi level, which can make an insulator a metal. A partly filled 4f shell has several states in r²SCAN, and a calculation can end in one that is up to 0.1 eV per atom above the lowest."], "caution": "The crystal's structure or ground state is in some doubt; see the notes after the results.", "structure": {"cell": {"a": 3.149, "b": 6.187, "c": 5.207}, "sites": [["Ce", "4c", 0, 0.0963, 0.25]], "relaxed_in": "r²SCAN", "starting_structure": "a calculated one from the Materials Project"}, "values": {"filled_shells": {"Ce 5d": {"electrons_per_atom": 2.6, "centre_eV": -1.25, "lower_mark_eV": -2.3, "upper_mark_eV": -0.4}, "Ce 4f": {"electrons_per_atom": 1.1, "centre_eV": -0.53, "lower_mark_eV": -1.4, "upper_mark_eV": -0.1}}, "states_at_the_fermi_level_per_eV_per_atom": 2.09, "mean_states_per_eV_per_atom_in_ranges_from_the_fermi_level": {"−1.5 to 0 eV": 1.92, "−0.3 to 0 eV": 2.08, "0 to 0.3 eV": 3.02, "0 to 1.5 eV": 8.1}, "shares_at_the_fermi_level_percent": {"Ce 4f": 70, "Ce 5d": 24, "the rest": 6}, "states_at_the_fermi_level_per_eV_per_atom_of_its_element": {"Ce 5d": 0.51, "Ce 4f": 1.45}}, "ground_state": {"method": "r²SCAN", "program": "our DFT code", "energy_above_hull_meV_per_atom": 26, "magnetic_order": "ferromagnetic", "kind_of_order_is_decided_in_this_method": false}, "notes_on_the_results": {"notes": ["Within 1.5 eV of the Fermi level the density of states, per eV and atom and averaged over about 0.1 eV, is highest (14.10) at +1.00 eV. It stays above half of that from +0.68 to +1.48 eV. Within 1.5 eV of the Fermi level it is lowest (1.54) at −0.95 eV.", "The remaining notes are on the crystal's structure and ground state.", "Another structure of this formula, a measured one (COD 9010987) in space group Fm-3m, lies 25 meV per atom below the crystal.", "The magnetic order is undecided, since no order with opposed spins was tried. DFT often gives a metal weak moments that the real one lacks, so this one's may not be real."]}, "run_times": {"this_property": ["Our DFT code, r²SCAN single point with density of states (2 atoms, 1,183 k-points, 6,877-point k-mesh for the density of states, spin-polarised): 70 s on 4 vCPUs (AMD EPYC)."]}}